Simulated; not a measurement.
{"formula": "SbAsO3", "space_group": "P2_1/c", "property": "point defect", "of": {"defect": "Sb on As's site"}, "method": {"name": "r²SCAN+rVV10 supercell at one k-point, searched from several starting structures in PBEsol, corrected for its size, and set against HSE06's band edges", "program": "VASP 6.6.1, with our DFT code for the band edges and the permittivity, and pydefect 0.10.1 for the correction", "known_error": "This sort of defect wasn't checked systematically, but donors' levels deeper than 0.1 eV were 0.4 eV from measured ones on average, and anion vacancies' 0.6 eV; formation energies were 0.5 eV off for Schottky and Frenkel pairs, nearly all in halides, and a like calculation of neutral oxygen vacancies was 0.8 eV off."}, "notes": ["Charges from +2 to −4 were calculated, in a supercell of 80 atoms whose images lie 10.2 Å apart. There, at one mean-value k-point, away from Γ, VASP relaxed 22 defect structures with PBEsol, and then, with r²SCAN+rVV10, the best at each charge that the defect held. A relaxation stops, often at its first step in the second functional, once it is predicted to gain under 4 meV more in the first or 8 meV in the second, and that gain is counted. One that runs out of steps may have up to 50 meV left. The size correction (after Kumagai and Oba) uses a static permittivity of 7.3 to 11.3 by axis.", "The remaining notes are on the crystal's structure and ground state.", "The gap in r²SCAN+rVV10 is typically 20 to 30% too narrow, by our tests."], "caution": "Some of these results are doubtful; see the notes after them.", "structure": {"cell": {"a": 4.553, "b": 13, "c": 6.735, "beta": 127.26}, "sites": [["Sb", "4e", 0.1846, 0.1444, 0.1772], ["As", "4e", 0.2801, 0.094, 0.7442], ["O", "4e", 0.0162, 0.5935, 0.6658], ["O", "4e", 0.1369, 0.2102, 0.5687], ["O", "4e", 0.3452, 0.6396, 0.4526]], "relaxed_in": "r²SCAN+rVV10", "starting_structure": "a measured one from the Crystallography Open Database"}, "values": {"host_band_gap_eV": 4.5, "stable_charges": null, "transition_levels": [{"charges": "0/-2", "above_valence_band_eV": null, "below_conduction_band_eV": null}, {"charges": "-2/-3", "above_valence_band_eV": null, "below_conduction_band_eV": null}], "formation_energy_with_fermi_level_at_valence_band_top_eV": {"0": 0.21, "-1": 4.46, "-2": null, "-3": 12.07, "-4": 17.01}, "formation_energy_with_fermi_level_in_mid_gap_eV": 0.21, "growth_for_these_energies": {"favours_the_defect": "most", "chemical_potentials_from_elements_at_0_K_eV": {"Sb": -0.29, "As": 0.0}, "in_equilibrium_with": ["solid Sb₂O₃ from the Materials Project"]}, "opposite_growth": {"chemical_potentials_from_elements_at_0_K_eV": {"Sb": -0.68, "As": -0.22}, "in_equilibrium_with": ["solid As₂O₃ from the Materials Project"], "adds_to_formation_energy_eV": 0.16}, "unpaired_electrons": {"0": 0, "-2": 0, "-3": 1}}, "ground_state": {"method": "r²SCAN+rVV10", "program": "our DFT code", "energy_above_hull_meV_per_atom": 0, "magnetic_order": "none"}, "notes_on_the_results": {"notes": ["Aligned by the mean electrostatic potential, HSE06's valence-band top lies 0.44 eV below r²SCAN+rVV10's, and its conduction-band bottom 0.31 eV above r²SCAN+rVV10's, whose gap is 3.76 eV with the supercell's settings. These values leave out spin–orbit coupling, which narrows the ground state's gap by 0.03 eV. Unless it is said below, a deep level stays put while those edges move, so its depth changes by that edge's shift.", "At a charge of 0, it has 3 O at 1.97 Å, where As had 3 O at 1.79 Å. At a charge of −3, with one unpaired electron and 45% of the atoms' spin on two Sb, it has 2 O at 2.00 to 2.11 Å, where As had 3 O at 1.79 Å (of which 1 O is now 2.71 Å away), and lies 0.7 Å off the site. At a charge of +1 the defect has the localised hole. 30% of its orbital is on one As, with 37% in all on three O and 7% on one Sb nearby. The As's 3 bonds to O, of 1.79 Å, shorten by 0.06 Å. The As moves 0.19 Å relative to those neighbours.", "At a charge of −2 it or the atoms near it can rearrange, but the best such structure that was found misses being stable by 0.21 eV where it comes nearest: it has 2 O at 2.00 Å, where As had 3 O at 1.79 Å (of which 1 O is now 2.85 Å away), and lies 0.6 Å off the site, and one O atom has moved 0.8 Å away from the defect's site.", "The following capture's numbers are only for information, and aren't settled, since the energy of one of its two charges isn't. At a charge of −3 the defect can capture a hole from the valence-band top, which frees 3.74 eV. The atoms then move, by 7.9 amu^½ Å in mass-weighted distance, and give 0.34 eV to phonons, so the emission peaks at 3.41 eV. Of that relaxation, 0.05 eV is the correction for the cell's size, mostly for the ions' polarisation beyond it. The motion and its forces are only those within the cell. By the forces that set off that motion, the phonons' mean energy is 73 meV, and so the Huang–Rhys factor is 4.6. That makes the band 0.37 eV wide at half its height in the cold, and 0.39 eV at 300 K. The two states' parabolas cross 8.6 eV up, which is the classical barrier to capture without light. Any error in HSE06's gap passes into these energies. This capture is at the level (−2/−3), 3.74 eV above the valence-band top and 0.76 eV below the conduction-band bottom. That isn't among the levels above, since the state at a charge of −2 misses being stable by 0.21 eV where it comes nearest. In that state, it has 2 O at 2.00 Å, where As had 3 O at 1.79 Å (of which 1 O is now 2.85 Å away), and lies 0.6 Å off the site, and one O atom has moved 0.8 Å away from the defect's site.", "At a charge of −4 at least one starting structure didn't settle, or rearranged the whole cell, and is left out.", "The closed shell at a charge of −2 came out unstable beside a stable open one, from whose structure it wasn't started. So a lower form or spin of it may have been missed, and its energy and levels aren't settled. A hole traps itself beside it by 0.51 eV, and in the perfect crystal by 0.41 eV, so the defect hardly binds it, and the energy and levels at a charge of +1 aren't counted.", "These numbers aren't settled, and are only for information. The charges that came out stable are +1, 0 and −3. With the Fermi level at the valence-band top, the formation energy came out at −0.30 eV at a charge of +1 and 8.33 eV at −2. A localised carrier's energy is from an orbital of the distorted cell without it, and moves with its band edge from r²SCAN to HSE06. Counted from the valence-band top, the runs put the level (+1/0) at 0.51 eV and the level (0/−3) at 3.96 eV.", "O₂ is taken as no richer than at 1000 K and 1 bar, and all else is at 0 K. With the Fermi level less than 0.47 eV below the conduction-band bottom its energy is below zero, so it would form until it had pushed the Fermi level back.", "The size correction reaches 1.7 eV, so the energy at a charge of −4 is less sure. An electron that might trap itself beside it wasn't sought. Only the nearest neighbours are listed, so longer bonds may be left out. HSE06 often makes so wide a gap too narrow, by a few tenths of an eV or, in the widest, by over 2 eV, so levels may lie further from one edge or both than is given, and one just inside the true gap may be missed. The edges' error also passes into the formation energies of charged states, and of those with a shallow or localised carrier."]}, "run_times": {"this_property": ["Our DFT code, r²SCAN single point (20 atoms, 30 k-points): 13 s on 4 vCPUs (AMD EPYC).", "Our DFT code, r²SCAN single point (20 atoms, 112 k-points): 9 s on 16 vCPUs (AMD EPYC).", "Our DFT code, r²SCAN single point with band energies, 2 runs (20 atoms, 30 k-points): 9 s (bands at 48 k-points) and 10 s (bands at 83 k-points) on 16 vCPUs (AMD EPYC).", "Our DFT code, r²SCAN single point with band energies, 2 runs (20 atoms): 17 s (30 k-points, bands at 20 k-points) and 18 s (72 k-points, bands at 4 k-points) on 4 vCPUs (AMD EPYC).", "Our DFT code, HSE06 single point with band energies (20 atoms, 16 k-points, bands at 3 k-points): 73 s on 16 vCPUs (AMD EPYC).", "Our DFT code, r²SCAN DFPT Γ-point phonons, permittivity and Born charges with their ground state (20 atoms, 30 k-points, further k-points of its own for the field's response): 62 s on 16 vCPUs (AMD EPYC).", "pydefect, finite-size charge corrections, 32 runs: 2 to 5 s each on 4 vCPUs, summing to 82 s.", "Its runs, timed or not, include those on the perfect crystal, and any on an element, but not those behind its hull of competing phases."]}}